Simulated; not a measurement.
{"formula": "RaZr(AsO4)2", "space_group": "C2/m", "property": "spin–orbit splittings at the band edges", "method": {"name": "r²SCAN with spin–orbit coupling", "program": "dft", "known_error": "In our tests on 11 semiconductors with no atom heavier than tellurium, r²SCAN's split-off energies were typically 5% under the measured ones (in Carrier and Wei, arXiv:cond-mat/0403409), while its gaps are usually too narrow, and its spin splittings have had only one test against measurement (Sakano et al., arXiv:1205.3005)."}, "notes": ["The bands, and so the gap, were made self-consistent with spin–orbit coupling, with no atom moved.", "The crystal has an inversion, which with time reversal keeps every level twofold, so no band's spins are split.", "Coordinates of k are in the reciprocal axes of the conventional cell.", "The remaining notes are on the crystal's structure and ground state.", "Nearly all the compounds of Ra from which the hull is built are copies of like elements' compounds, so a missing competing phase is likelier than usual.", "The gap in r²SCAN is typically 20 to 30% too narrow, by our tests."], "structure": {"cell": {"a": 8.748, "b": 5.59, "c": 8.175, "beta": 93.78}, "sites": [["Ra", "2a", 0, 0, 0], ["Zr", "2c", 0, 0, 0.5], ["As", "4i", 0.3681, 0, 0.7136], ["O", "4i", 0.2295, 0, 0.5615], ["O", "4i", 0.3112, 0, 0.9033], ["O", "8j", 0.0223, 0.2536, 0.3126]], "relaxed_in": "r²SCAN", "starting_structure": "a guess, made by putting other elements into another crystal's structure, with its cell estimated from like compounds, by learned potentials and a fit to DFT's volumes"}, "values": {"r²SCAN_gap_without_the_coupling_eV": 4.6, "r²SCAN_gap_with_the_coupling_eV": 4.6, "valence_top_at": "zone-boundary point k = (1, 0, 0)", "conduction_bottom_at": "zone-boundary point k = (1, 0, −0.5)", "valence_spin_splitting_meV": 0, "valence_spin_splitting_coefficient_α_eV_Å": 0, "conduction_spin_splitting_meV": 0, "conduction_spin_splitting_coefficient_α_eV_Å": 0}, "ground_state": {"method": "r²SCAN", "program": "dft", "energy_above_hull_meV_per_atom": 0, "magnetic_order": "none"}, "notes_on_the_results": {"notes": ["Without the coupling, neither edge is a threefold level that lies clear of the other bands, so no split-off energy is given."]}, "run_times": {"this_property": ["r²SCAN+SOC single point with band energies (12 atoms, 48 k-points, with a search for the band edges over many further k-points): 2.5 min on 16 vCPUs (AMD EPYC)."]}}